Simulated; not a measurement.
{"formula": "La2Ga", "space_group": "Immm", "property": "magnetic ground state among collinear orders", "method": {"name": "r²SCAN", "program": "dft", "known_error": "On metals with no moment on V to Ni or in an f shell in our tests, it told rightly whether a magnet has a net moment or is an antiferromagnet in 4 of 7, gave moments to 7 of 18 that have no magnetic order, and made weak magnets' moments several times too large. Its competing phases and elements may have used any of our builds. Put on one zero, their energies agreed within 0.13 meV per atom in nine of ten, but about one magnetic run in fifty ended in another state."}, "notes": ["The moments are spins alone, and a site's is that within a sphere whose radius is about 0.4 of its atom's shortest bond."], "caution": "Some of these results are doubtful; see the notes after them.", "values": {"magnetic_order": "antiferromagnetic", "kind_of_order_is_decided_in_this_method": true, "net_moment_μB_per_formula_unit": 0.0, "site_moments_μB": {"La": [0.11, -0.11], "Ga": [0.01, -0.01]}, "list_of_orders": [{"order": "the ground state's order (spins opposed in all of the La–La pairs at 3.16 Å, half at 3.71 Å and all at 3.78 Å)", "energy_meV_per_magnetic_atom": -0.9}, {"order": "parallel spins", "energy_meV_per_magnetic_atom": 0}, {"order": "spins opposed in all of the La–La pairs at 3.16 Å, half at 3.71 Å and none at 3.78 Å", "energy_meV_per_magnetic_atom": 6.0}, {"order": "spins opposed in half of the La–La pairs at 3.16 Å, half at 3.71 Å and none at 3.78 Å", "energy_meV_per_magnetic_atom": 6.0}]}, "structure": {"cell": {"a": 3.776, "b": 4.281, "c": 10.974}, "sites": [["La", "4i", 0, 0, 0.3559], ["Ga", "2a", 0, 0, 0]], "relaxed_in": "r²SCAN", "starting_structure": "a calculated one from the Alexandria database"}, "ground_state": {"method": "r²SCAN", "program": "dft", "energy_above_hull_meV_per_atom": 64}, "notes_on_the_results": {"notes": ["By their coarse meshes of k-points, the list's energies can be several meV off.", "Another structure of this formula, one built by analogy with a form of Pr₂Ga, in space group Pnma, lies 59 meV per atom below the crystal.", "Spins are opposed in all of the La–La pairs at 3.16 Å and in half at 3.68 Å. Each spin is spread over several atoms or lies between them. The spin density's absolute value adds up to 1.06 μB per formula unit, and the moments within atomic spheres, without their signs, to 0.22. The state that counts as parallel spins has a net moment of 1.24 μB per formula unit. DFT often gives a metal weak moments that the real one lacks, so this one's may not be real.", "This is the lowest state found from 17 collinear starts. The list's distances and energies, per La, are from rougher runs with fewer k-points, on the structure relaxed from parallel spins. With the two compared states relaxed and with the full k-points, this state lies 2.5 meV per La below parallel spins. The list leaves out the starts that lost their opposed spins, or that were compared only on other k-points, and some higher states. On the structure relaxed from parallel spins, this order lies 1.7 meV per La below them with the full k-points, and 1.4 below them with a finer mesh."]}}